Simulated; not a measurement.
{"formula": "TaV2Mo6", "space_group": "P-1", "property": "optical response and colour of a metal", "method": {"name": "r²SCAN", "program": "dft", "known_error": "In our tests on 21 metals, its reflectance near 633 nm missed the measured one by 4 percentage points in the median, but by 19 to 28 in copper, TiN and AuAl₂, and in an earlier test by 38 in VN."}, "notes": ["The spectrum is that of independent particles, without local fields or spin–orbit coupling. The free electrons' damping isn't calculated, but taken as 0.1 eV. The transitions between bands are smeared by 0.1 eV, and their lifetimes, which would smooth peaks and dips, are left out.", "A reflectance is a flat surface's at normal incidence, and the colour is that of its mirror reflection in daylight. They and ε are means over polarisations. The film is free-standing and has that mean ε, and the sunlight is AM1.5G. The sphere is far smaller than the wavelength, and a value for a range is a mean over photon energy. The dip is the lowest clear local minimum from 390 to 750 nm, and its place is only rough.", "The lowest plasmon is taken as the first energy at which ε₁ rises through zero with an ε₂ under 2, or under 5 if that zero is sharp. The strongest peak of energy loss can lie far higher. Over 8 eV ε₁ often grazes zero, so the plasmon can be many eV wide, and another zero could have counted. Its energy hasn't been tested against measurement."], "structure": {"cell": {"a": 2.74, "b": 6.762, "c": 7.66, "alpha": 100.87, "beta": 90.46, "gamma": 97.68}, "sites": [["Ta", "1a", 0, 0, 0], ["V", "2i", 0.3362, -0.0001, 0.6604], ["Mo", "2i", 0.1098, 0.3277, 0.5541], ["Mo", "2i", 0.2244, 0.6672, 0.1148], ["Mo", "2i", 0.4461, 0.3341, 0.2264]], "relaxed_in": "r²SCAN", "starting_structure": "a calculated one from the Alexandria database"}, "values": {"unscreened_plasma_energy_of_free_electrons_eV": 6.91, "least_unscreened_plasma_energy_over_polarisations_eV": 6.39, "polarisation_of_plasmon_and_onset": "in the direction in which the crystal conducts best", "lowest_plasmon_eV": 11.03, "interband_onset_eV": null, "reflectance_percent": {"450 nm": 57, "550 nm": 59, "633 nm": 61, "650 nm": 61}, "permittivity_at_633_nm": {"ε1": -2.9, "ε2": 28}, "dip_in_reflectance": {"wavelength_nm": 410, "reflectance_percent": 55}, "interband_ε2": {"0.5 eV": 66, "0.75 eV": 40, "1 eV": 37, "1.25 eV": 38, "1.5 eV": 35, "2 eV": 27, "3 eV": 23, "5 eV": 16}, "plasmonic_quality_−ε1/ε2_at_633_nm": 0.1, "colour_CIELAB": {"L*": 82, "a*": 0, "b*": 2, "C*": 2}, "sunlight_absorbed_by_an_opaque_piece_percent": 33, "daylight_through_a_10_nm_film_percent": 15, "width_of_hyperbolic_range_eV": 0.0, "absorption_of_a_small_sphere_in_water_um2_per_um3": {"400 to 700 nm": 10, "700 to 1350 nm": 3.7}, "mean_interband_ε2_from_800_to_2500_nm": 41}, "ground_state": {"method": "r²SCAN", "program": "dft", "energy_above_hull_meV_per_atom": 67, "magnetic_order": "none"}, "notes_on_the_results": {"notes": ["The free electrons' plasma energy is 6.91 eV (7.4 along a, 6.9 at 8° from c and 6.4 nearly perpendicular to the ac plane). The plasmon is given for light polarised in the direction in which the crystal conducts best. That polarisation's ε₁ first rises through zero at 2.16 eV, but with an ε₂ of 26 that is too damped to count as a plasmon. The lowest zero that is sharp, or has little loss, is the plasmon at 11.03 eV.", "For light polarised in the direction in which the crystal conducts best, the ε₂ of the transitions between bands is already over 1 at 0.3 eV, the lowest energy that is looked at, so no onset is given. A clear window, in which it stays under 1 just above the plasmon, is looked for only where the plasmon lies under 5 eV.", "At 633 nm, depending on the polarisation, the reflectance runs from 58 to 63%, a contrast of 4 points by the unrounded values.", "The absorption of a small sphere of it in water has no strong, clear peak between 0.5 and 5 eV, but rises to 28 μm² per μm³ by 5 eV. The sphere's plasmon needs ε₁ near −3.5 and a small ε₂.", "From 2.05 eV to 3.01 eV, ε₁ is negative for one polarisation and positive for another, and that is the widest of several such stretches. But to count as hyperbolic it has to be larger in size than ε₂ in both, and no such range is 0.05 eV wide. Within that stretch it comes nearest at 2.79 eV, where ε is −1.7 + 23i nearly perpendicular to the ac plane and 1.8 + 24i at 32° from a."]}, "run_times": {"this_property": ["r²SCAN single point with independent-particle optics (9 atoms, 468 k-points, 234-point k-mesh for the optics, 152 bands, k·p interpolation between the k-points): 97 s on 16 vCPUs (AMD EPYC)."]}}